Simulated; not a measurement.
{"formula": "FePaAsO5", "space_group": "C2/c", "property": "effective masses", "method": {"name": "r²SCAN+U without spin–orbit coupling or phonons, as the bare bands' conductivity masses, averaged over each edge's carriers at 300 K", "program": "The DFT code and BoltzTraP2 26.3.1"}, "notes": ["A carrier's mass is the harmonic mean over directions.", "The distance to the next band is the least at one k-point, among the states within 0.1 eV of the edge.", "The masses are averaged over magnetic domains.", "The moments are held in their order, which a real crystal may have lost at 300 K. Another order, even of nearly the same energy, can halve or double a heavy mass.", "Values are capped at 50 mₑ. A heavier mass is only rough, and the interpolation's noise can make it far too light.", "These masses can depend strongly on the U, and with the same U two codes differed by a quarter in one of our tests. Real carriers in such a crystal may hop as small polarons, which are left out.", "In reality an actinide's 5f bands are much changed by spin–orbit coupling and by correlation, which are left out, so the figures for any edge that is made of them are only a rough guide.", "The remaining notes are on the crystal's structure and ground state.", "Few compounds of Pa have been made, so a missing competing phase is likelier than usual.", "In our tests on oxides, the gap in r²SCAN with a U missed measured ones by 0.5 eV on average, and was about as often too wide as too narrow.", "r²SCAN+U can choose the wrong magnetic order, or give one to a crystal that really has none."], "caution": "Some of these results are doubtful; see the notes after them.", "structure": {"cell": {"a": 7.216, "b": 10.117, "c": 7.391, "beta": 108.13}, "sites": [["Fe", "4e", 0, 0.01, 0.25], ["Pa", "4c", 0.25, 0.25, 0], ["As", "4e", 0, 0.4839, 0.25], ["O", "4e", 0, 0.8053, 0.25], ["O", "8f", 0.0455, 0.3685, 0.096], ["O", "8f", 0.1768, 0.0684, 0.1166]], "relaxed_in": "r²SCAN+U (U = 2.5 eV on Fe)", "starting_structure": "a calculated one from the Alexandria database"}, "values": {"electron_mass_mₑ": 36, "electron_masses_by_direction_mₑ": {"along b": 25, "at 18° from c": 34, "at 18° from the normal to the bc plane": "over 50"}, "electron_density_of_states_mass_mₑ": 17, "effective_density_of_conduction_states_at_300_K_per_cm3": 1.7e+21, "distance_to_the_next_conduction_band_of_its_spin_eV": 0.0, "hole_mass_mₑ": 6.9, "hole_masses_by_direction_mₑ": {"at 9° from the normal to the bc plane": 2.9, "at 9° from c": 20, "along b": 26}, "hole_density_of_states_mass_mₑ": 6.5, "effective_density_of_valence_states_at_300_K_per_cm3": 4.1e+20, "distance_to_the_next_valence_band_of_its_spin_eV": 0.01}, "ground_state": {"method": "r²SCAN+U", "program": "dft", "energy_above_hull_meV_per_atom": 231, "magnetic_order": "antiferromagnetic"}, "notes_on_the_results": {"notes": ["Electrons: 24.7 mₑ along b, 34.1 at 18° from c and 69 at 18° from the normal to the bc plane, with a harmonic mean of 35.6. Their density-of-states mass, with all bands and valleys, is 16.6 mₑ. At the edge's own wavevector, the next band of its spin lies 0.07 eV higher. Among the states within 0.1 eV of the edge, that vertical distance falls to zero.", "The magnetic cell is twice as large as the crystal's primitive cell. That folds the bands, so the next band can be the same one, brought from another wavevector."], "on_the_method": {"known_error": "We have no test on magnets or on bands as narrow as its electrons' and holes', whose masses depend strongly on the functional and the U, and whose real carriers often hop as small polarons."}}, "run_times": {"this_property": ["r²SCAN+U single point with band energies, 5 runs (32 atoms, 90 k-points, spin-polarised): from 3.6 min (bands at 1 k-point) to 11 min (bands at 320 k-points) on 16 vCPUs (Intel Xeon), summing to 36 min.", "BoltzTraP2, band interpolation and Boltzmann transport (32 atoms, 26 bands, 322 irreducible k-points): 7 s on 4 vCPUs (AMD EPYC).", "Together these used 9.7 vCPU-hours."]}}